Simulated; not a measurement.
{"formula": "Ta2RhSe6", "space_group": "C2/m", "property": "Bader charges", "method": {"name": "r²SCAN+rVV10, with Bader's analysis of the density", "program": "our DFT code", "known_error": "In our tests on over 100 crystals, our DFT code's and VASP's mean charges of an element differed by 0.01 e in the median, and by about 0.3 e at most, in perchlorates, where our DFT code's match a calculation with all the electrons."}, "notes": ["Sites are numbered by element in the order of the structure's list, and are given only where an element's atoms differ by 0.05 e or more.", "A Bader charge is not an oxidation state: in a salt it's usually smaller, and in an alloy it also counts how the atoms share the space.", "Our own script averages the atoms' charges, and gives any maximum of the density on a bond between two like atoms of a non-metal or metalloid to those atoms.", "Electrons between the atoms, as in an electride, count as an atom's unless the density has a maximum there.", "The values leave out spin–orbit coupling."], "structure": {"cell": {"a": 15.996, "b": 3.519, "c": 7.58, "beta": 109.65}, "sites": [["Rh", "2a", 0, 0, 0], ["Ta", "4i", 0.351, 0, 0.6939], ["Se", "4i", 0.1674, 0, 0.0759], ["Se", "4i", 0.1692, 0, 0.5697], ["Se", "4i", 0.4871, 0, 0.2316]], "relaxed_in": "r²SCAN+rVV10", "starting_structure": "a calculated one from the Alexandria database"}, "values": {"mean_charges_e": {"Rh": 0.22, "Ta": 1.83, "Se": -0.65}, "charges_of_unlike_sites_e": {"Se1": -0.62, "Se2": -0.87, "Se3": -0.45}, "mean_basin_volumes_Å3": {"Rh": 15.1, "Ta": 13.2, "Se": 26.6}}, "ground_state": {"method": "r²SCAN+rVV10", "program": "our DFT code", "energy_above_hull_meV_per_atom": 56, "magnetic_order": "none"}, "run_times": {"this_property": ["Our DFT code, r²SCAN+rVV10 single point with Bader charges (9 atoms, 450 k-points): 19 s on 16 vCPUs (AMD EPYC)."]}}